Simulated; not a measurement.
{"formula": "SrMgTe2", "space_group": "Pnma", "property": "phonon spectrum", "method": {"name": "harmonic phonons by finite displacements in r²SCAN+rVV10", "program": "The DFT code for the forces and phonopy 4.13 for the interpolation, with our own scripts for the force constants and sums", "known_error": "In our tests of r²SCAN on insulators without moments, the highest optical frequency at Γ, without any longitudinal shift, was typically 1.3% from the measured one (91 crystals) and the entropy at 298 K 1.2% (62), with nine in ten within about 6 and 4%, but one soft polar mode was 30% too low."}, "notes": ["The force constants are from frozen waves at 8 distinct wavevectors, on a superlattice that is at least 9 Å across.", "The LO–TO splitting is from Born charges and ε∞ found by perturbation theory with r²SCAN.", "The sums over the modes are given whether or not the crystal survives to each temperature, and leave out anharmonicity and thermal expansion.", "An instability between the calculated wavevectors could be missed, as could a weak one to a uniform strain.", "The Debye temperature is that of a Debye spectrum with the same mean frequency, and can lie far from the usual one, which rests on the sound waves.", "The dispersion's lines are in the reciprocal axes of the conventional cell, and run from Γ up to the wave that doubles the primitive cell. A point with * is interpolated, which is least sure for the lowest branches, and can make a real mode imaginary. At ζ = 0 the longitudinal modes have their shift for that direction. On a superlattice under 10 Å across, a low mode with * can be off by half or more, as one was in our test of HfVGe.", "Wavevectors q are in the reciprocal axes of the conventional cell.", "The values leave out spin–orbit coupling.", "The remaining notes are on the crystal's structure and ground state.", "The gap in r²SCAN+rVV10 is typically 20 to 30% too narrow, by our tests.", "With spin–orbit coupling a gap in r²SCAN+rVV10 is usually too narrow, so it needn't be nearer the real one than the gap without."], "caution": "Some of these results are doubtful; see the notes after them.", "structure": {"cell": {"a": 6.834, "b": 4.632, "c": 17.946}, "sites": [["Sr", "4c", 0.2477, 0.25, 0.0641], ["Mg", "4c", 0.3213, 0.25, 0.8317], ["Te", "4c", 0.2251, 0.25, 0.6843], ["Te", "4c", 0.2531, 0.25, 0.4258]], "relaxed_in": "r²SCAN+rVV10", "starting_structure": "a calculated one from the Alexandria database"}, "values": {"has_imaginary_modes": null, "highest_frequency_cm-1": 309, "optical_frequencies_at_gamma_cm-1": [4, 32, 34, 42, 46, 46, 56, 59, 59, 61, 61, 68, 69, 70, 72, 73, 76, 93, 95, 101, 101, 109, 114, 114, 116, 127, 129, 130, 130, 141, 142, 148, 160, 162, 162, 163, 165, 216, 216, 221, 222, 270, 272, 280, 309], "frequencies_at_zone_boundary_cm-1": {"q = (0, 0, 1/2)": [2, 2, 18, 18, 36, 36, 44, 44, 47, 47, 55, 55, 60, 60, 67, 67, 70, 70, 81, 81, 92, 92, 103, 103, 111, 111, 117, 117, 128, 128, 130, 130, 143, 143, 161, 161, 162, 162, 163, 163, 216, 216, 222, 222, 271, 271, 309, 309], "q = (1/2, 0, 0)": [29, 29, 36, 36, 37, 37, 41, 41, 45, 45, 62, 62, 69, 69, 72, 72, 77, 77, 88, 88, 91, 91, 102, 102, 108, 108, 112, 112, 129, 129, 130, 130, 144, 144, 152, 152, 162, 162, 162, 162, 240, 240, 243, 243, 281, 281, 288, 288], "q = (1/2, 0, 1/2)": [29, 29, 36, 36, 36, 36, 41, 41, 57, 57, 57, 57, 62, 62, 69, 69, 82, 82, 84, 84, 94, 94, 100, 100, 109, 109, 113, 113, 129, 129, 129, 129, 144, 144, 151, 151, 162, 162, 162, 162, 241, 241, 241, 241, 284, 284, 285, 285], "q = (1/2, 1/2, 0)": [39, 39, 39, 39, 54, 54, 54, 54, 68, 68, 68, 68, 78, 78, 78, 78, 82, 82, 82, 82, 99, 99, 99, 99, 112, 112, 112, 112, 133, 133, 133, 133, 147, 147, 147, 147, 199, 199, 199, 199, 229, 229, 229, 229, 264, 264, 264, 264], "q = (1/2, 1/2, 1/2)": [39, 39, 39, 39, 53, 53, 53, 53, 69, 69, 69, 69, 78, 78, 78, 78, 82, 82, 82, 82, 99, 99, 99, 99, 112, 112, 112, 112, 132, 132, 132, 132, 147, 147, 147, 147, 199, 199, 199, 199, 229, 229, 229, 229, 264, 264, 264, 264], "q = (0, 1/2, 1/2)": [43, 43, 44, 44, 49, 49, 50, 50, 52, 52, 61, 61, 71, 71, 73, 73, 83, 83, 88, 88, 103, 103, 107, 107, 108, 108, 115, 115, 132, 132, 132, 132, 144, 144, 152, 152, 192, 192, 196, 196, 211, 211, 215, 215, 259, 259, 262, 262], "q = (0, 1/2, 0)": [44, 44, 45, 45, 48, 48, 48, 48, 51, 51, 61, 61, 71, 71, 74, 74, 82, 82, 89, 89, 103, 103, 107, 107, 108, 108, 114, 114, 132, 132, 133, 133, 144, 144, 152, 152, 192, 192, 196, 196, 211, 211, 215, 215, 259, 259, 262, 262]}, "dispersion_cm-1": {"(ζ, 0, 0)": {"ζ = 0": [0, 0, 0, 4, 32, 34, 42, 46, 46, 56, 59, 60, 61, 61, 69, 69, 70, 72, 73, 76, 93, 95, 101, 101, 114, 114, 116, 125, 127, 129, 130, 130, 141, 142, 148, 160, 162, 162, 163, 167, 216, 221, 222, 246, 270, 273, 280, 309], "ζ = 1/4*": [19, 20, 21, 29, 33, 42, 44, 45, 46, 53, 60, 61, 61, 69, 69, 69, 70, 75, 77, 79, 88, 94, 103, 105, 107, 113, 116, 120, 128, 129, 130, 130, 141, 147, 148, 157, 161, 162, 162, 163, 229, 231, 232, 246, 275, 278, 282, 300], "ζ = 1/2": [29, 29, 36, 36, 37, 37, 41, 41, 45, 45, 62, 62, 69, 69, 72, 72, 77, 77, 88, 88, 91, 91, 102, 102, 108, 108, 112, 112, 129, 129, 130, 130, 144, 144, 152, 152, 162, 162, 162, 162, 240, 240, 243, 243, 281, 281, 288, 288]}, "(0, ζ, 0)": {"ζ = 0": [0, 0, 0, 4, 32, 34, 42, 46, 46, 56, 59, 59, 61, 61, 68, 69, 70, 72, 73, 76, 93, 95, 101, 101, 109, 114, 114, 116, 127, 130, 130, 135, 141, 142, 148, 162, 162, 163, 165, 211, 216, 216, 221, 222, 270, 272, 280, 309], "ζ = 1/4*": [28, 30, 37, 37, 41, 42, 51, 51, 53, 57, 57, 60, 68, 71, 72, 72, 83, 84, 85, 88, 91, 94, 97, 101, 109, 110, 111, 113, 133, 135, 136, 140, 140, 141, 146, 148, 178, 182, 185, 203, 213, 215, 218, 219, 264, 265, 270, 281], "ζ = 1/2": [44, 44, 45, 45, 48, 48, 48, 48, 51, 51, 61, 61, 71, 71, 74, 74, 82, 82, 89, 89, 103, 103, 107, 107, 108, 108, 114, 114, 132, 132, 133, 133, 144, 144, 152, 152, 192, 192, 196, 196, 211, 211, 215, 215, 259, 259, 262, 262]}, "(0, 0, ζ)": {"ζ = 0": [0, 0, 0, 4, 32, 34, 42, 46, 46, 56, 59, 59, 61, 61, 68, 69, 70, 72, 73, 76, 93, 95, 101, 102, 109, 114, 114, 119, 127, 129, 130, 130, 141, 148, 158, 160, 162, 162, 163, 165, 216, 216, 221, 223, 270, 272, 309, 309], "ζ = 1/4*": [1, 4, 9, 19, 26, 40, 42, 46, 49, 51, 54, 59, 60, 60, 64, 69, 70, 70, 77, 83, 87, 98, 100, 103, 109, 113, 115, 118, 128, 129, 130, 130, 141, 146, 160, 161, 161, 162, 163, 164, 216, 216, 221, 223, 270, 272, 309, 309], "ζ = 1/2": [2, 2, 18, 18, 36, 36, 44, 44, 47, 47, 55, 55, 60, 60, 67, 67, 70, 70, 81, 81, 92, 92, 103, 103, 111, 111, 117, 117, 128, 128, 130, 130, 143, 143, 161, 161, 162, 162, 163, 163, 216, 216, 222, 222, 271, 271, 309, 309]}}, "density_of_states": {"bin_width_cm-1": 20, "percent_of_modes": [1, 6, 14, 15, 11, 12, 9, 8, 3, 5, 2, 6, 1, 6, 2, 0]}, "mean_frequency_cm-1": 122, "mean_frequency_by_element_cm-1": {"Sr": 105, "Mg": 206, "Te": 88}, "debye_temperature_of_the_mean_frequency_K": 234, "widest_gap_cm-1": 13, "branch_groups": [{"branches": 44, "range_cm-1": [0, 246], "kinetic_energy_percent": {"Te": 54, "Sr": 27, "Mg": 19}}, {"branches": 4, "range_cm-1": [259, 309], "kinetic_energy_percent": {"Mg": 90}}], "zero_point_energy_meV_per_atom": 22.7, "vibrational_free_energy_meV_per_atom": {"50 K": 21, "100 K": 14, "200 K": -14, "298 K": -53, "600 K": -218, "1000 K": -496}, "vibrational_entropy_J_per_K_mol_atoms": {"50 K": 8.1, "100 K": 19.0, "200 K": 33.7, "298 K": 43.2, "600 K": 60.3, "1000 K": 72.9}, "isochoric_heat_capacity_J_per_K_mol_atoms": {"50 K": 12.0, "100 K": 19.0, "200 K": 23.0, "298 K": 24.0, "600 K": 24.7, "1000 K": 24.9}, "isochoric_specific_heat_at_298_K_J_per_g_K": 0.262, "mean_on_site_force_constant_N_per_m": {"Sr": 66, "Mg": 67, "Te": 75}, "rms_displacement_along_one_axis_at_298_K_Å": null, "rms_displacement_along_one_axis_at_0_K_Å": null, "rms_displacement_by_axis_at_298_K_Å": null}, "ground_state": {"method": "r²SCAN+rVV10", "program": "dft", "energy_above_hull_meV_per_atom": 101, "magnetic_order": "none"}, "notes_on_the_results": {"notes": ["The mode of 2 cm⁻¹ at q = (0, 0, 1/2) is within the calculation's noise of zero, and so might be imaginary.", "The optical frequencies at Γ are without the shift of the longitudinal modes, which takes none above the highest.", "The zone's boundary is listed only where a wave doubles the cell. The softest mode there has 70% of its kinetic energy on Te and 24% on Sr, and moves the atoms mostly along b.", "A mode at Γ or on the zone's boundary is too soft, beside the calculation's noise, to be sure of its frequency or that it's real, so the displacements are unsettled and may be far off, and the sums at 50 to 200 K are less sure than the rest."]}, "run_times": {"this_property": ["r²SCAN+rVV10 single point (16 atoms, 64 k-points): 50 s on 4 vCPUs (Intel Xeon).", "r²SCAN+rVV10 single point, 64 runs: from 23 s to 1.7 min (both of those: 32 atoms, 32 k-points) on 16 vCPUs, summing to 60 min.", "r²SCAN DFPT permittivity and Born charges with their ground state (16 atoms, 24 k-points, 128-point k-mesh for the density and further k-points of its own for the field's response): 2.0 min on 16 vCPUs (Intel Xeon).", "phonopy, phonon spectrum and thermal properties from given force constants (16 atoms): 6 s on 4 vCPUs (Intel Xeon).", "phonopy, phonon density of states from given force constants (16 atoms): 2 s on 4 vCPUs (Intel Xeon).", "phonopy, phonon dispersion from given force constants (16 atoms): 3 s on 4 vCPUs (Intel Xeon).", "Together these used 17 vCPU-hours."]}}